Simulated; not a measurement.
{"formula": "Cu6Zn5Ge", "space_group": "P2/m", "property": "orbital make-up of the electronic states", "method": {"name": "r²SCAN, with Löwdin's projections of the states", "program": "our DFT code", "known_error": "In our tests on 61 crystals, our DFT code and VASP agreed within 0.05 eV on a centre and 1 point on a share nine times in ten, but another choice of orbitals often changes a share by 10 to 60% of itself, and typically moves a centre by 0.1 eV, or by 0.3 for an early metal's d and 0.7 for a metal's p."}, "notes": ["Our DFT code projects the states on free atoms' orbitals, made orthogonal by Löwdin's method, and our own script averages over energy, so counts and shares are approximate.", "A shell's centre is the mean energy of the middle 80% of its filled states, over all its element's atoms, and its marks are the means around their 10% and 90% points. Its count includes its share of the bonds, so a formally empty shell has one too.", "In our tests against measurement (in arXiv:1505.05245 and arXiv:2007.11150), r²SCAN put the d states of Zn and Cd 1.6 to 3.2 eV too high.", "Energies are from the Fermi level, and states are counted down to −12 eV, or −17 for Zn 3d, Ge 4s and Ge 4p. A shell may have gaps between its marks, so its centre is a mean and needn't be a level. Weight in a distant band can pull a mark far out, and the centre too.", "Densities of states are of both spins, and are converged to about 5%, except beside narrow peaks and in dips. Those at the Fermi level are averaged over about 0.1 eV, so beside a steep edge they take in its tail."], "caution": "Some of these results are doubtful; see the notes after them.", "values": {"filled_shells": {"Cu 3d": {"electrons_per_atom": 9.8, "centre_eV": -3.57, "lower_mark_eV": -4.8, "upper_mark_eV": -2.7}, "Zn 3d": {"electrons_per_atom": 10.0, "centre_eV": -7.9, "lower_mark_eV": -8.3, "upper_mark_eV": -7.2}, "Ge 4s": {"electrons_per_atom": 1.7, "centre_eV": -9.29, "lower_mark_eV": -11.7, "upper_mark_eV": -2.2}, "Ge 4p": {"electrons_per_atom": 3.7, "centre_eV": -4.44, "lower_mark_eV": -8.2, "upper_mark_eV": -1.0}}, "states_at_the_fermi_level_per_eV_per_atom": 0.24, "mean_states_per_eV_per_atom_in_ranges_from_the_fermi_level": {"−1.5 to 0 eV": 0.28, "−0.3 to 0 eV": 0.25, "0 to 0.3 eV": 0.24, "0 to 1.5 eV": 0.23}, "shares_at_the_fermi_level_percent": {"Cu 3d": 15, "Ge 4p": 11, "Ge 4s": 3, "Zn 3d": 1, "the rest": 69}, "states_at_the_fermi_level_per_eV_per_atom_of_its_element": {"Cu 3d": 0.074, "Zn 3d": 0.007, "Ge 4s": 0.075, "Ge 4p": 0.33}}, "structure": {"cell": {"a": 4.369, "b": 5.472, "c": 6.569, "beta": 104.78}, "sites": [["Cu", "2i", 0, 0.2488, 0], ["Cu", "4o", 0.253, 0.2476, 0.6697], ["Zn", "1d", 0.5, 0, 0], ["Zn", "2m", 0.2401, 0, 0.3369], ["Zn", "2n", 0.2419, 0.5, 0.343], ["Ge", "1e", 0.5, 0.5, 0]], "relaxed_in": "r²SCAN", "starting_structure": "a calculated one from the Alexandria database"}, "ground_state": {"method": "r²SCAN", "program": "our DFT code", "energy_above_hull_meV_per_atom": 44, "magnetic_order": "none"}, "notes_on_the_results": {"notes": ["Within 1.5 eV of the Fermi level the density of states, per eV and atom and averaged over about 0.1 eV, is highest (0.35) at the lower end of that range. Within 1.5 eV of the Fermi level it is lowest (0.20) at +0.80 eV.", "The rest of the states lies in shells that aren't named, such as most elements' outer s, or in no orbital, as between the atoms. At the Fermi level it is so large that the named shells are a poor description. Most metals' empty p shells aren't projected on, so their neighbours' counts and shares take in part of that weight."]}, "run_times": {"this_property": ["Our DFT code, r²SCAN single point with density of states (12 atoms, 378 k-points, 2,112-point k-mesh for the density of states): 58 s on 16 vCPUs (AMD EPYC)."]}}